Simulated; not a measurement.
{"formula": "Y3Ag5", "space_group": "P-62m", "property": "optical response and colour of a metal", "method": {"name": "r²SCAN", "program": "our DFT code", "known_error": "In our tests on 21 metals, its reflectance near 633 nm missed the measured one by 4 percentage points in the median, but by 19 to 28 in copper, TiN and AuAl₂, and in an earlier test by 38 in VN."}, "notes": ["The spectrum is that of independent particles, without local fields or spin–orbit coupling. The free electrons' damping isn't calculated, but taken as 0.1 eV. The transitions between bands are smeared by 0.1 eV, and their lifetimes, which would smooth peaks and dips, are left out.", "A reflectance is a flat surface's at normal incidence, and the colour is that of its mirror reflection in daylight. They and ε are means over polarisations. The film is free-standing and has that mean ε, and the sunlight is AM1.5G. The sphere is far smaller than the wavelength, and a value for a range is a mean over photon energy.", "r²SCAN puts the filled d bands of Ag too high, so any transitions from them begin too low, in a true metal by some tenths of an eV.", "The lowest plasmon is taken as the first energy at which ε₁ rises through zero with an ε₂ under 2, or under 5 if that zero is sharp. The strongest peak of energy loss can lie far higher. Over 8 eV ε₁ often grazes zero, so the plasmon can be many eV wide, and another zero could have counted. Its energy hasn't been tested against measurement."], "structure": {"cell": {"a": 7.417, "c": 3.832}, "sites": [["Y", "3f", 0.3849, 0, 0], ["Ag", "2d", "1/3", "2/3", 0.5], ["Ag", "3g", 0.7678, 0, 0.5]], "relaxed_in": "r²SCAN", "starting_structure": "a calculated one from the Alexandria database"}, "values": {"unscreened_plasma_energy_of_free_electrons_eV": 3.21, "least_unscreened_plasma_energy_over_polarisations_eV": 2.99, "polarisation_of_plasmon_and_onset": "along c", "lowest_plasmon_eV": 10.19, "interband_onset_eV": null, "reflectance_percent": {"450 nm": 53, "550 nm": 55, "633 nm": 53, "650 nm": 53}, "permittivity_at_633_nm": {"ε1": -3.3, "ε2": 13}, "interband_ε2": {"0.5 eV": 121, "0.75 eV": 64, "1 eV": 34, "1.25 eV": 19, "1.5 eV": 12, "2 eV": 13, "3 eV": 6.2, "5 eV": 5.4}, "plasmonic_quality_−ε1/ε2_at_633_nm": 0.26, "colour_CIELAB": {"L*": 79, "a*": -1, "b*": 1, "C*": 2}, "sunlight_absorbed_by_an_opaque_piece_percent": 36, "daylight_through_a_10_nm_film_percent": 34, "width_of_hyperbolic_range_eV": 0.0, "absorption_of_a_small_sphere_in_water_um2_per_um3": {"400 to 700 nm": 29, "700 to 1350 nm": 6.7}, "mean_interband_ε2_from_800_to_2500_nm": 42}, "ground_state": {"method": "r²SCAN", "program": "our DFT code", "energy_above_hull_meV_per_atom": 70, "magnetic_order": "none"}, "repeats": [{"of": "a metal's optical spectrum", "report": ["Where the record gives no value, any figure that this repeat has for it isn't a value either.", "Optical spectrum by independent particles, in VASP with r²SCAN, on the structure that r²SCAN relaxed in our DFT code, without local fields or spin–orbit coupling. It takes from our DFT code what the highest bands add to ε₁. The free electrons' damping isn't calculated, but taken as 0.1 eV. VASP smears the transitions by 0.21 eV, against 0.1 in our DFT code, so more of the lowest ones' absorption can show at 0.5 eV.", "The free electrons' plasma energy is 3.29 eV (3.1 across c and 3.6 along c). The plasmon is given for light polarised along c, where the crystal conducts best. That polarisation's ε₁ first rises through zero at 4.06 eV, but with an ε₂ of 4.2 that is too damped to count as a plasmon. With such a loss a zero counts only if its width is under a fifth of its energy, and this one's width is 1.64 eV. The lowest zero that is sharp, or has little loss, is the plasmon at 11.00 eV.", "The transitions between bands give a mean ε₂ of 111 at 0.5 eV, 36 at 1 eV, 12 at 2 eV, 6.5 at 3 eV and 5.4 at 5 eV. Up to 8 eV, it has a peak of 5.7 at 5.5 eV. For light polarised along c, their ε₂ is already over 1 at 0.3 eV, the lowest energy that is looked at, so no onset is given. A clear window, in which it stays under 1 just above the plasmon, is looked for only where the plasmon lies under 5 eV.", "At 633 nm (1.96 eV) the mean ε is −4.2 + 12i, so that −ε₁/ε₂ is 0.34, and a flat surface reflects 54%, as a mean over polarisations.", "It reflects 52% at 450 nm, 53% at 550 nm and 55% at 650 nm. In daylight that is a lightness L* of 78, with a* = 0 (red is positive and green negative) and b* = 1 (yellow is positive and blue negative), for a chroma of 1.", "An opaque piece absorbs 37% of sunlight (AM1.5G), and a free film 10 nm thick, with its ε averaged over directions, would pass 35% of daylight.", "A sphere of it in water, far smaller than the wavelength, has a cross-section for absorption, in μm² for each μm³, of 28 from 400 to 700 nm and 6.6 from 700 to 1350 nm, as means over photon energy. Between 0.5 and 5 eV its most prominent peak is at 3.84 eV, where it is 70 and ε is −0.97 + 4.1i. The sphere's plasmon needs ε₁ near −3.5 and a small ε₂.", "From 800 to 2500 nm the transitions between bands give a mean ε₂ of 43. Within that range their ε₂ is 111 at 0.5 eV, 62 at 0.75 eV, 36 at 1 eV, 20 at 1.25 eV and 13 at 1.5 eV.", "From 5.04 eV to 5.99 eV, ε₁ is negative for one polarisation and positive for another, and that is the widest of several such stretches. But to count as hyperbolic it has to be larger in size than ε₂ in both, and no such range is 0.05 eV wide. Within that stretch it comes nearest at 5.50 eV, where ε is 1.2 + 6.1i across c and −0.60 + 5.0i along c.", "These values are from the mean of the spectra on several k-meshes, whose plasma energies are 3.2, 3.3 and 3.4 eV."]}], "notes_on_the_results": {"notes": ["The free electrons' plasma energy is 3.21 eV (3.0 across c and 3.6 along c). The plasmon is given for light polarised along c, where the crystal conducts best. That polarisation's ε₁ first rises through zero at 4.12 eV, but with an ε₂ of 3.9 that is too damped to count as a plasmon. With such a loss a zero counts only if its width is under a fifth of its energy, and this one's width is 1.16 eV. The lowest zero that is sharp, or has little loss, is the plasmon at 10.19 eV.", "Up to 8 eV, the mean ε₂ of the transitions between bands has local peaks of 13 at 2.1 eV and 5.8 at 5.5 eV. For light polarised along c, the ε₂ of the transitions between bands is already over 1 at 0.3 eV, the lowest energy that is looked at, so no onset is given. A clear window, in which it stays under 1 just above the plasmon, is looked for only where the plasmon lies under 5 eV.", "At 633 nm, depending on the polarisation, it reflects 52% across c and 55% along c, a contrast of 2 points by the unrounded values.", "Between 0.5 and 5 eV, a small sphere of it in water absorbs with its most prominent peak at 3.92 eV, where its cross-section for each volume is 74 μm² per μm³ and ε is −0.95 + 3.9i. The sphere's plasmon needs ε₁ near −3.5 and a small ε₂.", "From 4.79 eV to 5.98 eV, ε₁ is negative for one polarisation and positive for another, and that is the widest of several such stretches. But to count as hyperbolic it has to be larger in size than ε₂ in both, and no such range is 0.05 eV wide. Within that stretch it comes nearest at 5.52 eV, where ε is 1.2 + 6.2i across c and −0.92 + 4.8i along c."]}, "run_times": {"this_property": ["Our DFT code, r²SCAN single point with independent-particle optics (8 atoms, 396 k-points, 133 bands, k·p interpolation between the k-points): 81 s on 4 vCPUs (Intel Xeon)."]}}